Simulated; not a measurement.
{"formula": "BaAg2TiS4", "space_group": "I222", "property": "surface energy and band edges", "of": {"face": "(0 1 1)", "termination": "half a plane of Ba, with S at 0.80 Å beneath it as cut"}, "method": {"name": "r²SCAN on a slab", "program": "dft"}, "notes": ["The cut leaves half of one plane on each side, and a face that ends in a whole plane can have very different values.", "The cut breaks 11.2 Ba–S (3.31 to 3.32 Å) and 5.6 Ag–S (2.86 Å) bonds per nm², for the two new faces together.", "The slab is bare and stoichiometric. A learned potential (PET-OMat) chose its cut and starting positions, from which r²SCAN relaxed it, with its middle held.", "The remaining notes are on the crystal's structure and ground state.", "r²SCAN puts Cu's and Ag's filled d levels too high, so such a compound's gap is typically 0.6 to 1.1 eV too narrow, and can close."], "caution": "Some of these results are doubtful; see the notes after them.", "structure": {"cell": {"a": 6.551, "b": 7.21, "c": 8.194}, "sites": [["Ag", "4i", 0, 0, 0.3199], ["Ba", "2b", 0.5, 0, 0], ["Ti", "2d", 0, 0.5, 0], ["S", "8k", 0.1892, 0.3102, 0.837]], "relaxed_in": "r²SCAN", "starting_structure": "a calculated one from the Alexandria database", "slab": {"atoms": 48, "thickness_A": 16.2, "surface_cell": {"a": 6.55, "b": 10.91, "gamma": 90.0}}}, "values": {"surface_energy_J_per_m2": null, "ionisation_energy_eV": null, "electron_affinity_eV": null}, "ground_state": {"method": "r²SCAN", "program": "dft", "energy_above_hull_meV_per_atom": 2, "magnetic_order": "none"}, "notes_on_the_results": {"notes": ["More than 3.5 Å below the face, neighbouring atoms move 0.5 Å against each other as the slab relaxes, so it may no longer be a piece of this crystal. So its figures are unreliable, and none is given as a value."], "on_the_method": {"known_error": "None applies, since it gives no value."}}, "run_times": {"this_property": ["The learned potential PET-OMat, first guess at the structure, which DFT may not use (8 atoms): 10 s on 4 vCPUs (Intel Xeon).", "The learned potential PET-OMat, screening and relaxations of candidate slabs, 3 runs (at most 128 atoms): from 28 s (1 face) to 5.1 min (12 faces) on 16 vCPUs (AMD EPYC), summing to 6.8 min.", "r²SCAN relaxation in a fixed cell, 5 runs (cell with vacuum): from 35 s (24 atoms, 12 k-points, 5 steps) to 2.0 min (48 atoms, 12 k-points, 7 steps) on 16 vCPUs (Intel Xeon), summing to 5.3 min.", "r²SCAN single point, 7 runs: from 31 s (24 atoms, 6 k-points, cell with vacuum) to 79 s (24 atoms, 20 k-points, cell with vacuum) on 4 vCPUs (Intel Xeon), summing to 5.9 min.", "r²SCAN single point, 3 runs (cell with vacuum): from 41 s (40 atoms, 20 k-points) to 57 s (48 atoms, 15 k-points) on 16 vCPUs (Intel Xeon), summing to 2.4 min.", "r²SCAN single point with band energies, 2 runs (40 atoms, 20 k-points, bands at 16 k-points, cell with vacuum): 69 to 80 s each on 16 vCPUs (Intel Xeon).", "r²SCAN single point with band energies, 2 runs (8 atoms, bands at 1 k-point): 14 s (108 k-points) and 16 s (96 k-points) on 4 vCPUs (Intel Xeon).", "HSE06 single point, 3 runs: from 27 s (8 atoms, 96 k-points) to 94 s (24 atoms, 6 k-points, cell with vacuum) on 16 vCPUs (Intel Xeon), summing to 3.4 min.", "Together these used 5.9 vCPU-hours.", "These runs were for 3 cuts of its faces together."]}}